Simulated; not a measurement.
{"formula": "Ca2PtSi3", "space_group": "Fmmm", "property": "Bader charges", "method": {"name": "r²SCAN, with Bader's analysis of the density", "program": "our DFT code", "known_error": "In our tests on over 100 crystals, our DFT code's and VASP's mean charges of an element differed by 0.01 e in the median, and by about 0.3 e at most, in perchlorates, where our DFT code's match a calculation with all the electrons."}, "notes": ["Sites are numbered by element in the order of the structure's list, and are given only where an element's atoms differ by 0.05 e or more.", "A Bader charge is not an oxidation state: in a salt it's usually smaller, and in an alloy it also counts how the atoms share the space.", "Our own script averages the atoms' charges, and gives any maximum of the density on a bond between two like atoms of a non-metal or metalloid to those atoms.", "Electrons between the atoms, as in an electride, count as an atom's unless the density has a maximum there.", "The values leave out spin–orbit coupling."], "structure": {"cell": {"a": 8.154, "b": 8.662, "c": 14.113}, "sites": [["Ca", "8f", 0.25, 0.25, 0.25], ["Ca", "8h", 0, 0.2448, 0], ["Pt", "8i", 0, 0, 0.167], ["Si", "8i", 0, 0, 0.3335], ["Si", "16n", 0.2496, 0, 0.4163]], "relaxed_in": "r²SCAN", "starting_structure": "a calculated one from the Open Quantum Materials Database"}, "values": {"mean_charges_e": {"Ca": 1.43, "Pt": -1.92, "Si": -0.31}, "charges_of_unlike_sites_e": {"Si1": -0.28, "Si2": -0.33}, "mean_basin_volumes_Å3": {"Ca": 13.7, "Pt": 30.7, "Si": 22.1}}, "ground_state": {"method": "r²SCAN", "program": "our DFT code", "energy_above_hull_meV_per_atom": 7, "magnetic_order": "none"}, "notes_on_the_results": {"notes": ["The remaining notes are on the crystal's structure and ground state.", "The crystal lies 7 meV per atom above another structure of this formula, one built by analogy with a form of Ca₂PtGe₃, in space group P6/mmm."]}, "run_times": {"this_property": ["Our DFT code, r²SCAN single point with Bader charges (12 atoms, 360 k-points): 11 s on 16 vCPUs (AMD EPYC)."]}}